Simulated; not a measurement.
{"material": "amorphous Si₆₅La₃₅ oxynitride with 65% N", "nominal_atomic_percent": {"La": 14.72, "N": 37.66, "O": 20.28, "Si": 27.34}, "how_its_cells_were_made": "The learned potential PET-MAD-S 1.6 cooled 6 melts of about 100 atoms (starting temperature 3500 to 4100 K) at 77 to 91 K/ps, with its pressure corrected to DFT's, to 45% of their starting temperature, and then to 300 K in a few ps. VASP, in r²SCAN+rVV10 without spin, then relaxed each glass's atoms and volume at 0 K. Springs kept the hot anions from pairing. So fast a quench leaves more disorder than a real glass has, and the composition may really crystallise or unmix.", "cell": "Number 5 of 6. One cell's values scatter about the glass's.", "atoms_in_the_cell": {"La": 15, "N": 37, "O": 21, "Si": 27}, "structure": {"method": "A learned potential's quench, last relaxed in r²SCAN+rVV10 by our DFT code.", "cubic_cell_side_angstrom": 11.166, "positions_angstrom": {"La": [[0.47, 5.48, 5.43], [2.91, 0.15, 1.07], [0.52, 3.46, 10.81], [1.26, 7.57, 11.06], [8.2, 10.63, 7.29], [0.59, 9.05, 7.33], [5.87, 1.14, 4.24], [4.07, 6.85, 7.34], [6.67, 8.01, 1.54], [8.11, 6.18, 6.94], [10.96, 1.85, 6.86], [5.23, 4.14, 1.62], [4.36, 10.3, 7.86], [10.32, 10.44, 11.14], [6.49, 2.37, 9.03]], "N": [[4.75, 3.44, 4.39], [6.37, 11.13, 8.79], [3.38, 1.52, 3.18], [7.78, 2.42, 4.48], [1.93, 6.78, 2.35], [4.9, 6.41, 2.47], [1.06, 8.05, 4.72], [1.94, 0.54, 7.78], [8.31, 2.0, 7.34], [0.08, 8.66, 1.79], [2.53, 4.33, 9.25], [4.71, 3.66, 10.34], [6.64, 7.9, 3.97], [8.78, 6.29, 9.3], [3.56, 8.54, 1.0], [8.78, 4.26, 2.54], [2.19, 2.1, 5.46], [3.8, 8.09, 3.96], [10.7, 8.48, 9.58], [10.36, 6.7, 3.3], [6.96, 2.47, 0.86], [7.52, 10.41, 4.85], [5.83, 8.56, 10.24], [2.85, 4.72, 0.84], [7.79, 10.83, 11.07], [0.36, 5.8, 9.61], [4.08, 0.45, 5.83], [2.12, 4.33, 3.67], [4.19, 2.11, 8.04], [0.23, 4.73, 1.59], [9.22, 6.63, 1.04], [4.25, 6.53, 10.2], [6.78, 5.94, 0.01], [9.32, 4.17, 5.54], [8.58, 9.07, 2.4], [9.32, 1.7, 1.28], [2.48, 1.79, 10.34]], "O": [[5.71, 8.95, 6.41], [1.39, 10.56, 10.4], [7.3, 0.21, 2.47], [10.41, 10.79, 6.93], [8.96, 4.19, 11.07], [8.17, 8.32, 6.29], [10.5, 2.5, 3.67], [4.0, 4.66, 6.78], [1.81, 6.32, 7.33], [0.56, 4.05, 7.43], [9.82, 0.04, 3.38], [5.44, 6.01, 5.29], [6.6, 3.97, 6.46], [3.14, 8.73, 9.38], [0.61, 0.88, 1.72], [10.4, 6.91, 7.31], [11.1, 1.35, 9.45], [5.01, 10.91, 0.04], [2.26, 10.37, 4.2], [2.87, 8.9, 6.44], [6.19, 6.39, 8.35]], "Si": [[2.55, 8.85, 4.84], [3.51, 7.45, 2.33], [2.9, 0.66, 4.59], [1.81, 5.03, 2.16], [3.49, 2.83, 9.42], [1.32, 5.15, 8.37], [8.38, 10.43, 3.39], [10.47, 1.29, 2.55], [5.22, 7.06, 4.03], [6.94, 8.85, 5.32], [9.99, 5.46, 2.12], [5.14, 4.39, 5.7], [8.0, 3.04, 6.06], [1.48, 0.74, 9.43], [9.73, 7.93, 2.11], [10.31, 6.9, 9.0], [0.67, 7.68, 3.13], [3.11, 1.5, 6.88], [8.44, 5.81, 10.85], [9.1, 3.37, 4.01], [5.99, 6.74, 9.91], [7.71, 0.92, 1.03], [4.13, 8.26, 10.58], [3.57, 4.96, 10.5], [3.06, 3.03, 4.14], [6.3, 10.4, 10.32], [8.48, 3.22, 1.17]]}}, "density": {"method": "The volume that VASP's r²SCAN+rVV10 gave after the learned potential's quench.", "known_error": "It was 4% from the measured density (root mean square) in 45 oxide glasses and dense films.", "g_per_cm3": 4.41}, "thermal_conductivity": {"method": "Calculated by the harmonic theory of Allen and Feldman, in r²SCAN+rVV10 without spin, by our plane-wave PAW DFT code. That relaxed the cell's atoms again at its volume, to 0.003 eV/Å, and found its force constants by perturbation theory, at 500 eV and Γ. They were interpolated to 4×4×4 wavevectors, with the long-ranged forces of the Born charges. A mode's diffusivity sums its couplings to the others by the heat flux, and we gave that sum's delta function a Gaussian's standard deviation of 1.4 meV, which is four spacings of the lower half of the modes. The modes have Bose–Einstein statistics, and the structure is frozen at every temperature. Anharmonicity, the long free paths of sound waves, any electrons' heat and a film's interfaces are left out.", "known_error": "It usually reads low, and it failed its check on films. For about 55 bulk oxide glasses at room temperature, it gave a median 0.8 of the measured value, and 0.65 to 1.1 for eight in ten. About a quarter of those were measured as diffusivities, which we multiplied by our own heat capacities. For 19 oxide and nitride films the median was 0.8 too, but that range was 0.5 to 1.6, and it predicted the changes between one laboratory's films no better than assuming none. In–Zn and In–Ga–Zn oxides read 0.45 to 0.75, and no oxide of Hf or Zr could be checked. Other temperatures are nearly unchecked, and the cold values can be much lower still, as Si₃N₄'s was at 100 K.", "at_300_k_w_per_m_k": 0.699, "along_x_y_and_z_at_300_k_w_per_m_k": [0.689, 0.805, 0.604], "by_temperature_w_per_m_k": {"100 K": 0.328, "150 K": 0.464, "200 K": 0.566, "250 K": 0.642, "300 K": 0.699, "400 K": 0.777, "500 K": 0.824, "600 K": 0.855}}, "dielectric_response": {"method": "Perturbation theory in r²SCAN+rVV10 by our DFT code, on a shifted 2×2×2 mesh, with the ions' part from the harmonic modes at Γ. One soft mode can dominate that part in a cell.", "known_error": "These weren't themselves checked against measurements. In 356 oxide cells both constants were a median 2% above those of a method in VASP, whose static constant erred by about 25% against measured oxides. That one was 1.6 to 1.8 times too high for five of nine films with much La or Zr, and only 0.4 to 0.6 of the four highest measured constants, those of Nb₂O₅, SrTa₂O₆, LaLuO₃ and a bismuth borate.", "electronic_dielectric_constant": 4.19, "static_dielectric_constant": 15.9, "mean_born_charges_e": {"La": 4.06, "N": -2.59, "O": -2.26, "Si": 3.05}}, "run_times": ["r²SCAN+rVV10 relaxation, perturbation theory with a field and Allen–Feldman sums in our DFT code (100 atoms): 475 s on 16 vCPUs (AMD EPYC)."]}